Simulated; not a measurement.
{"material": "amorphous N₃₈H₃₂Si₃₀ at 2.522 g/cm³", "nominal_atomic_percent": {"H": 32.0, "N": 38.0, "Si": 30.0}, "how_its_cells_were_made": "Learned potentials (NEPs) cooled 6 melts of about 130 atoms (starting temperature 4000 K) at 8.8 to 35 K/ps, at the stated density. Of several coolings of each, the amorphous one of lowest energy was annealed by the learned potential PET-MAD. The amorphous ones were 1 from NEP89 and 5 from the NEP fitted to PBEsol. VASP, in r²SCAN+rVV10 without spin, then relaxed each glass's atoms at 0 K. Springs hindered gas molecules from forming while it was hot. The density is an input. So fast a quench leaves far more dangling bonds than a real film has, and the composition may really crystallise or unmix.", "cell": "Number 3 of 6. One cell's values scatter about the glass's.", "atoms_in_the_cell": {"H": 41, "N": 49, "Si": 39}, "structure": {"method": "A learned potential's quench, last relaxed in r²SCAN+rVV10 by our DFT code.", "cubic_cell_side_angstrom": 10.627, "positions_angstrom": {"H": [[9.68, 8.76, 6.93], [6.52, 5.77, 9.28], [6.76, 2.53, 2.43], [3.14, 4.55, 4.03], [4.69, 4.41, 9.63], [0.85, 1.7, 1.86], [2.1, 9.16, 10.38], [9.03, 3.48, 2.2], [9.16, 2.32, 6.26], [5.52, 0.39, 6.62], [3.83, 7.33, 4.67], [3.17, 5.67, 8.2], [0.51, 9.0, 3.43], [0.32, 8.33, 9.72], [0.66, 4.43, 2.96], [0.0, 0.68, 9.18], [8.45, 0.81, 7.87], [2.96, 3.54, 9.3], [0.63, 6.07, 9.96], [9.14, 1.06, 1.52], [0.32, 9.51, 0.75], [5.34, 6.07, 3.76], [9.9, 1.42, 10.63], [2.92, 7.83, 8.27], [1.1, 4.66, 8.64], [3.12, 1.1, 6.37], [1.41, 7.94, 1.04], [3.89, 7.15, 9.89], [4.79, 5.81, 6.4], [8.22, 8.1, 7.63], [4.18, 9.38, 6.79], [2.58, 9.39, 3.48], [9.41, 9.83, 9.45], [5.65, 1.97, 0.07], [6.01, 8.36, 7.62], [4.38, 0.91, 4.11], [7.51, 6.24, 2.66], [7.11, 0.81, 1.41], [5.76, 7.8, 5.79], [2.13, 10.46, 4.47], [0.76, 7.31, 7.16]], "N": [[3.53, 10.61, 1.47], [1.27, 0.21, 4.87], [1.14, 2.34, 7.63], [10.18, 6.43, 1.62], [8.73, 6.71, 9.71], [3.51, 2.9, 1.09], [6.63, 10.59, 1.72], [3.79, 3.43, 6.98], [9.53, 6.96, 4.86], [7.25, 3.83, 10.62], [5.03, 5.37, 1.15], [1.54, 6.96, 3.49], [9.99, 2.08, 4.22], [1.65, 10.16, 7.65], [9.84, 9.45, 6.19], [10.23, 8.62, 3.18], [2.47, 1.07, 9.82], [5.07, 1.79, 9.88], [5.84, 6.87, 3.36], [8.06, 5.69, 7.1], [9.45, 0.38, 2.2], [5.13, 9.57, 3.73], [6.01, 7.64, 8.34], [5.83, 3.08, 5.25], [5.92, 8.05, 0.51], [6.96, 10.29, 9.68], [8.21, 2.65, 6.34], [10.5, 6.96, 7.55], [5.49, 1.04, 7.4], [6.42, 3.66, 7.9], [7.49, 9.03, 4.19], [1.92, 8.39, 5.96], [8.92, 1.59, 10.42], [9.24, 3.66, 8.59], [1.56, 1.75, 2.57], [4.13, 1.72, 3.55], [10.36, 3.82, 0.4], [2.14, 5.43, 1.27], [8.47, 8.59, 1.05], [6.23, 3.39, 2.57], [3.9, 4.46, 3.37], [7.43, 1.16, 4.05], [0.06, 4.75, 3.74], [2.29, 5.56, 5.7], [10.41, 4.54, 6.36], [3.73, 7.79, 1.95], [7.6, 5.89, 1.7], [4.38, 9.7, 9.39], [1.79, 2.98, 5.07]], "Si": [[9.8, 9.45, 1.68], [9.56, 6.09, 6.35], [9.27, 3.56, 3.65], [3.48, 2.43, 10.08], [3.55, 5.15, 6.86], [9.16, 9.04, 4.63], [1.02, 4.48, 5.22], [5.25, 7.0, 1.71], [8.03, 3.95, 7.41], [6.65, 10.39, 3.42], [5.52, 0.38, 9.02], [8.68, 6.88, 0.82], [7.6, 6.91, 8.29], [9.13, 0.62, 3.87], [6.02, 8.18, 4.4], [2.49, 2.41, 6.52], [7.45, 2.7, 4.83], [0.47, 5.22, 0.76], [3.57, 4.52, 1.66], [10.44, 6.75, 3.39], [1.01, 1.75, 4.17], [6.13, 4.33, 9.4], [4.98, 3.19, 3.77], [7.0, 9.38, 0.57], [2.87, 8.96, 7.34], [10.32, 7.11, 9.2], [3.79, 9.37, 2.65], [5.38, 2.74, 6.91], [8.49, 0.34, 9.26], [1.29, 0.91, 8.59], [0.18, 3.78, 7.91], [3.1, 10.22, 10.46], [3.19, 1.56, 2.14], [5.0, 8.08, 9.66], [2.41, 7.13, 4.94], [0.87, 9.77, 6.14], [6.58, 4.57, 1.4], [2.19, 7.07, 1.91], [8.95, 3.32, 10.25]]}}, "density": {"method": "It's an input.", "g_per_cm3": 2.52}, "pressure": {"method": "The static pressure at that density, in r²SCAN+rVV10 by our DFT code.", "known_error": "It was within 1.5 GPa of VASP's in 19 films. It depends on the quench, and isn't a prediction of a deposited film's stress.", "gpa": 4.7}, "thermal_conductivity": {"method": "Calculated by the harmonic theory of Allen and Feldman, in r²SCAN+rVV10 without spin, by our plane-wave PAW DFT code. That relaxed the cell's atoms again at its volume, to 0.003 eV/Å, and found its force constants by perturbation theory, at 500 eV and the k-point (¼, ¼, ¼). They were interpolated to 4×4×4 wavevectors, with the long-ranged forces of the Born charges. A mode's diffusivity sums its couplings to the others by the heat flux, and we gave that sum's delta function a Gaussian's standard deviation of 1.8 meV, which is four spacings of the lower half of the modes. The modes have Bose–Einstein statistics, and the structure is frozen at every temperature. Anharmonicity, the long free paths of sound waves, any electrons' heat and a film's interfaces are left out.", "known_error": "It failed its check, and can read far too low. For 17 films of silicon nitride, silicon and carbon at room temperature, it gave a median 0.7 of the measured value, and 0.4 to 1.0 for eight in ten. It told them apart no better than one constant does. Hydrogenated silicon came out at a third of the measured value, and a bulk diamond-like carbon at under a tenth. Three carbon films read 0.8 to 1.5 at room temperature, and 0.4 to 0.9 at 100 K.", "cautions": ["Some of these results are doubtful; see the notes after them."], "at_300_k_w_per_m_k": 1.0, "along_x_y_and_z_at_300_k_w_per_m_k": [0.971, 1.07, 0.969], "by_temperature_w_per_m_k": {"100 K": 0.406, "150 K": 0.623, "200 K": 0.786, "250 K": 0.909, "300 K": 1.0, "400 K": 1.13, "500 K": 1.22, "600 K": 1.27}, "notes_on_the_results": {"cautions": ["In this cell, halving or doubling the Gaussian changes the value at 100 K by 11%."]}}, "dielectric_response": {"method": "Perturbation theory in r²SCAN+rVV10 by our DFT code, on a shifted 2×2×2 mesh, with the ions' part from the harmonic modes at Γ. One soft mode can dominate that part in a cell.", "known_error": "These weren't checked against measurements, and defect levels in a quenched cell's gap can inflate them. In 16 cells the electronic constant was a median 7% above that of a method in VASP, and the static one 11%.", "electronic_dielectric_constant": 3.85, "static_dielectric_constant": 7.87, "mean_born_charges_e": {"H": -0.09, "N": -2.3, "Si": 2.99}}, "run_times": ["r²SCAN+rVV10 relaxation, perturbation theory with a field and Allen–Feldman sums in our DFT code (129 atoms): 902 s on 16 vCPUs (AMD EPYC)."]}